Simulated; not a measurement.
{"formula": "HfNiGe", "space_group": "F-43m", "property": "relaxed structure and formation energy", "method": {"name": "r²SCAN", "program": "dft", "known_error": "On alloys and other crystals with few anions or none in our tests, it missed measured formation enthalpies by 0.05 eV per atom and volumes by 1.5% on average. Its competing phases and elements may have used one too. Put on one zero, their energies agreed within 0.13 meV per atom in nine of ten, but about one magnetic run in fifty ended in another state."}, "notes": ["A learned potential took the relaxation's first steps, and DFT finished it. No distortion of lower symmetry was looked for, except any that an order of spins or orbitals brings, so the crystal may be unstable against one.", "The values with spin–orbit coupling rest on a further run, with no atom moved. All the others leave it out.", "The hull is built from a list of measured and predicted phases of these elements, in the same method. Most of those were relaxed by a learned potential and then loosely by DFT, which in a few left the potential's cell as it was.", "In our tests the cohesive energies of 22 transition metals missed by 0.4 eV per atom on average, and a compound carries its elements' errors in proportion.", "The formation energy is relative to hcp Hf, ferromagnetic fcc Ni and diamond Ge.", "In an intermetallic compound, boride, carbide or silicide of a transition metal, the gap in r²SCAN can be too wide as well as too narrow."], "values": {"formation_energy_eV_per_atom": -0.802, "energy_above_hull_meV_per_atom": 0, "cohesive_energy_eV_per_atom": 5.77, "band_gap_eV": 0.71, "gap_is_direct": false, "least_direct_gap_eV": 1.54, "density_g_per_cm3": 10.45, "volume_Å3_per_atom": 16.41, "magnetic_order": "none", "formation_energy_with_spin_orbit_eV_per_atom": -0.801, "band_gap_with_spin_orbit_eV": 0.65, "least_direct_gap_with_spin_orbit_eV": 1.36, "dimensions_of_bonding": 3, "is_polar": false, "nearest_neighbours_Å": {"Hf–Ni": 2.52, "Ni–Ge": 2.52}, "neighbours": {"Hf": "4 Ni at 2.52 Å and 6 Ge at 2.91 Å", "Ni": "4 Ge at 2.52 Å and 4 Hf at 2.52 Å", "Ge": "4 Ni at 2.52 Å and 6 Hf at 2.91 Å"}, "lowest_mixture_of_other_formulas": [{"formula": "Hf3Ni2Ge3", "space_group": "Cmcm", "share_of_atoms": 0.615, "formation_energy_eV_per_atom": -0.739, "structure_is_by_analogy": true}, {"formula": "Hf3Ni4Ge4", "space_group": "Immm", "share_of_atoms": 0.282, "formation_energy_eV_per_atom": -0.687, "structure_is_from": "the Materials Project"}, {"formula": "HfNi3", "space_group": "R-3m", "share_of_atoms": 0.103, "formation_energy_eV_per_atom": -0.498, "structure_is_from": "the Materials Project"}], "energy_above_that_mixture_meV_per_atom": -103}, "structure": {"cell": {"a": 5.818}, "sites": [["Hf", "4a", 0, 0, 0], ["Ni", "4c", 0.25, 0.25, 0.25], ["Ge", "4b", 0.5, 0.5, 0.5]], "relaxed_in": "r²SCAN", "before_relaxation": {"source": "a calculated one from the Open Quantum Materials Database", "space_group": "F-43m", "cell": {"a": 5.845}, "sites": [["Hf", "4a", 0, 0, 0], ["Ni", "4c", 0.25, 0.25, 0.25], ["Ge", "4b", 0.5, 0.5, 0.5]]}}, "notes_on_the_results": {"notes": ["Another structure of this formula, one from the Materials Project in space group Pnma, lies 37 meV per atom above the crystal.", "The relaxed crystal is itself among the listed phases, one built by analogy with a form of HfNiSn.", "No moments survive from a start with parallel spins.", "The band gap is indirect, from Γ to X. The least direct gap lies at X."]}, "run_times": {"relaxation_and_ground_state": ["The learned potential PET-OMat, first guess at the structure, which DFT may not use (3 atoms): 13 s on 4 vCPUs (Intel Xeon).", "r²SCAN single point, 4 runs (3 atoms): from 5 s (9×9×9 k-mesh) to 7 s (6×6×6 k-mesh, spin-polarised) on 4 vCPUs (AMD EPYC), summing to 23 s.", "r²SCAN relaxation (3 atoms, 7×7×7 k-mesh, 3 steps): 14 s on 4 vCPUs (AMD EPYC).", "r²SCAN single point with band energies, 3 runs (3 atoms, 432 k-points): from 5 s (bands at 11 k-points) to 9 s (bands at 19 k-points) on 4 vCPUs (AMD EPYC), summing to 21 s.", "r²SCAN+SOC single point with band energies (3 atoms, 6×6×6 k-mesh, bands at 9 k-points): 10 s on 4 vCPUs (AMD EPYC).", "Together these used 5.4 vCPU-minutes."]}}